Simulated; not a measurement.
{"formula": "BaSrBi2O6", "space_group": "P2_1", "property": "band gap under pressure", "method": {"name": "r²SCAN, from cells of slightly less and more volume with the shape and atoms relaxed, at 0 K", "program": "dft", "known_error": "In our tests of r²SCAN on nine mostly stiff crystals without moments, the gap's dE/d ln V was on average 1.0 eV from the measured one and its dE/dP 7 meV per GPa, though a soft crystal's error per GPa can be many times that."}, "notes": ["The slopes leave out spin–orbit coupling, which can change them.", "The remaining notes are on the crystal's structure and ground state.", "With spin–orbit coupling a gap in r²SCAN is usually too narrow, so it needn't be nearer the real one than the gap without."], "caution": "Some of these results are doubtful; see the notes after them.", "structure": {"cell": {"a": 6.044, "b": 6.135, "c": 8.67, "beta": 90.56}, "sites": [["Ba", "2a", 0.2417, 0, 0.0014], ["Sr", "2a", 0.2616, 0.9242, 0.5], ["Bi", "2a", 0.2472, 0.4691, 0.2604], ["Bi", "2a", 0.2482, 0.4681, 0.7407], ["O", "2a", 0.0378, 0.7737, 0.7784], ["O", "2a", 0.0523, 0.7549, 0.2186], ["O", "2a", 0.1491, 0.5071, 0.4962], ["O", "2a", 0.3175, 0.4534, 0.0224], ["O", "2a", 0.4436, 0.193, 0.3128], ["O", "2a", 0.4763, 0.1717, 0.6884]], "relaxed_in": "r²SCAN", "starting_structure": "a guess, made by putting other elements into another crystal's structure, and relaxing or resizing it with learned potentials"}, "values": {"gap_slope_with_pressure_meV_per_GPa": -1.4, "gap_slope_with_log_volume_eV": 0.16, "least_direct_gap_slope_with_log_volume_eV": -0.21, "hydrostatic_bulk_modulus_GPa": 113}, "ground_state": {"method": "r²SCAN", "program": "dft", "energy_above_hull_meV_per_atom": 4, "band_gap_eV": 0.72, "band_gap_with_spin_orbit_eV": 0.59, "magnetic_order": "none"}, "notes_on_the_results": {"notes": ["With 2% less and more volume (steps of 0.02 in ln V), and the shape and atoms relaxed, the pressure changes by +2.39 and −2.13 GPa, which is a bulk modulus of 113 GPa. Each 1% of volume changes a by 0.29%, b by 0.31% and c by 0.40%, and the angles too.", "The r²SCAN gap changes by 0 meV when squeezed and by +6 meV when stretched, so dE/d ln V is 0.16 eV and dE/dP is −1.4 meV per GPa. The two sides differ, so that slope is rough.", "The least direct gap changes by +7 meV when squeezed and by −2 meV when stretched, so its dE/d ln V is −0.21 eV and its dE/dP is 1.8 meV per GPa. The two sides differ, so that slope is rough.", "A slope of under 1 eV in the volume is within the method's error, so even its sign is unsure.", "The remaining notes are on the crystal's structure and ground state.", "At its size, the gap in r²SCAN is typically 20 to 40% too narrow, by our tests, and can be under half the real one."]}, "run_times": {"this_property": ["r²SCAN relaxation in a fixed cell, 9 runs (20 atoms, 108 k-points): from 28 s (4 steps) to 49 s (6 steps) on 16 vCPUs (AMD EPYC), summing to 6.0 min.", "r²SCAN single point with band energies, 3 runs (20 atoms, 72 k-points): from 17 s (bands at 52 k-points) to 25 s (bands at 83 k-points) on 16 vCPUs (AMD EPYC), summing to 64 s.", "Together these used 1.9 vCPU-hours."]}}